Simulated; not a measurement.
{"property": "how strain changes a point defect's energies", "host": "C54 TiSi2", "formula": "TiSi2", "defect": "P on a site of Si", "symbol": "P_Si", "method": "Plane-wave PAW DFT, in a supercell of 96 sites with 4×4×4 k-points, Methfessel–Paxton smearing of 0.2 eV and the defect's own symmetry, at 0 K and without vibrations, dispersion or spin–orbit coupling. It started on that site and was rattled and relaxed, and no other site was searched. PBEsol relaxed the atoms to 0.005 eV/Å without strain, and to 0.01 at each strain of the series. r²SCAN and RPBE each moved the atoms again, without strain. Each method has its own lattice and elastic constants, and its cutoff's middle is 390 eV in PBEsol, 450 eV in r²SCAN and 390 eV in RPBE. Each relaxed cell was searched for lower electronic states of that symmetry. A strained one starts from the unstrained structure and magnetic order, so another form may come lower under strain. Dipoles come from the stress less the perfect supercell's, averaged over the defect's own symmetry.", "known_error": "On about 4×4×4 k-points the main method (PBEsol, or RPBE in Fe, Co and Ni) missed 63 measured volumes of solutes and vacancies in elemental metals by just over 25% of their mean size on average, with every clear sign right, which narrowly fails a mark that was set beforehand. It was worst in iron and for both vacancies that were checked, whose contractions came out about twice the measured ones. No compound was checked. The series' departures from straight lines depend on the k-mesh, and are unsure.", "definitions": "Strain and stress are positive in tension. The conventional cell's a lies along x and its b in the plane of x and y, and tensors are listed as xx, yy, zz, yz, xz and xy. The elastic dipole is minus the formation energy's slope in the strain, with the atoms' chemical potentials fixed. The relaxation volume is that energy's slope in the pressure, where 1 Å³ is 6.24 meV/GPa. It's the crystal's change of volume at a fixed number of sites. An atom's listed neighbours are only its nearest, and may leave out bonds that are over about a tenth longer. Under biaxial strain the crystal is a film on the named plane with a free face, and under uniaxial stress a bar along the named direction with free sides, both by linear elasticity.", "notes": ["In this host the slopes under biaxial strain or uniaxial stress may depend on the k-mesh. In three of eight repeats on a finer k-mesh in non-cubic metals, a single defect's slope under biaxial strain or uniaxial stress moved by 12 to 17%, while its volume held."], "host_crystal": {"space_group": "Fddd", "a_b_c_Å": {"PBEsol": [4.761, 8.179, 8.499], "r²SCAN": [4.779, 8.228, 8.52], "RPBE": [4.836, 8.321, 8.611]}, "volume_per_atom_Å3": {"PBEsol": 13.79, "r²SCAN": 13.96, "RPBE": 14.44}, "bulk_modulus_GPa": {"PBEsol": 151, "r²SCAN": 147, "RPBE": 133}, "elastic_constants_in_PBEsol_GPa": {"C11": 336, "C12": 31, "C13": 87, "C22": 338, "C23": 27, "C33": 428, "C44": 76, "C55": 111, "C66": 124}}, "structure_in_PBEsol": {"point_group_within_0.04_Å": "2", "in_words": "One P has 2 Ti at 2.49 Å, 3 Si at 2.53 to 2.67 Å and 3 Ti at 2.68 to 2.72 Å, and lies on a site of Si, which in the perfect crystal has 10 neighbours at a mean 2.65 Å.", "nearest_atoms_Å": ["P 0.00 0.00 0.00", "Ti -1.17 -0.72 2.07", "Ti 1.17 -0.72 -2.07", "Si -1.21 0.60 -2.14", "Si 1.21 0.60 2.14", "Si 0.00 2.67 0.00", "Ti -2.35 1.29 0.00", "Ti 2.35 1.29 0.00", "Ti 0.00 -2.72 0.00"]}, "Bader_charges_and_volumes_in_PBEsol": "P -1.07 e and 17.0 Å³; the perfect host's Si -0.54 e and 15.6 Å³; the perfect host's Ti +1.08 e and 10.2 Å³", "elastic_dipole_eV": {"PBEsol": [-1.5, -1.2, -2.9, 0.0, 0.6, 0.0], "r²SCAN": [-1.1, -0.6, -2.7, 0.0, 0.6, 0.0], "RPBE": [-1.2, -0.7, -2.6, 0.0, 0.6, 0.0]}, "relaxation_volume_Å3": {"PBEsol": -1.8, "r²SCAN": -1.4, "RPBE": -1.6}, "slopes_of_the_formation_energy": {"meV_per_%_of_biaxial_strain": {"(0 0 1)": {"PBEsol": 19, "r²SCAN": 10, "RPBE": 12}}, "meV_per_%_of_strain_under_uniaxial_stress": {"[1 0 0]": {"PBEsol": 8, "r²SCAN": 5, "RPBE": 6}}}, "agreement_of_the_methods": "Each of the defect's volumes and slopes has 3 methods. Of the 3 that aren't close to zero, they agree on every sign, and their range is a median 38% of the largest size.", "series_in_PBEsol": {"hydrostatic_pressure": {"volume_change_%": [-1.5, 0.0, 1.5], "pressure_GPa": [2.35, 0.0, -2.19], "defect": {"change_in_formation_energy_meV": [-27, 0, 25], "mean_distance_from_P_to_its_5_nearest_Ti_Å": [2.599, 2.612, 2.624]}}, "biaxial_strain_on_(0 0 1)": {"strain_%": [-2.0, -1.0, 0.0, 1.0, 2.0], "stress_GPa": [-7.89, -3.73, 0.0, 3.33, 6.28], "volume_change_per_unit_strain": 1.73, "defect": {"change_in_formation_energy_meV": [-51, -23, 0, 16, 30], "mean_distance_from_P_to_its_5_nearest_Ti_Å": [2.578, 2.595, 2.612, 2.628, 2.645]}}, "uniaxial_stress_along_[1 0 0]": {"strain_%": [-1.0, 0.0, 1.0], "stress_GPa": [-3.27, 0.0, 3.06], "volume_change_per_unit_strain": 0.73, "defect": {"change_in_formation_energy_meV": [-9, 0, 8], "mean_distance_from_P_to_its_5_nearest_Ti_Å": [2.604, 2.612, 2.619]}}}, "run_times": ["PBEsol relaxation, in the DFT code (96 atoms): 18 s on 32 vCPUs (AMD EPYC).", "PBEsol relaxation and search for lower states of the perfect supercell, in the DFT code (96 atoms): 91 s on 32 vCPUs (AMD EPYC).", "PBEsol relaxation and search for lower states, in the DFT code (96 atoms): 166 s on 32 vCPUs (AMD EPYC).", "PBEsol relaxations and searches for lower states under strain of the perfect supercell, in the DFT code, 3 runs (96 atoms): 197 to 378 s each on 32 vCPUs (AMD EPYC).", "PBEsol relaxations and searches for lower states under strain, in the DFT code, 3 runs (96 atoms): 396 to 796 s each on 32 vCPUs (AMD EPYC).", "r²SCAN relaxation and search for lower states of the perfect supercell, in the DFT code (96 atoms): 160 s on 32 vCPUs (AMD EPYC).", "r²SCAN relaxation and search for lower states, in the DFT code (96 atoms): 428 s on 32 vCPUs (AMD EPYC).", "RPBE relaxation and search for lower states of the perfect supercell, in the DFT code (96 atoms): 89 s on 32 vCPUs (AMD EPYC).", "RPBE relaxation and search for lower states, in the DFT code (96 atoms): 256 s on 32 vCPUs (AMD EPYC)."]}